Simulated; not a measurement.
{"formula": "KReF5", "space_group": "C2/c", "property": "Bader charges", "method": {"name": "r²SCAN, with Bader's analysis of the density", "program": "our DFT code", "known_error": "In our tests on over 100 crystals, our DFT code's and VASP's mean charges of an element differed by 0.01 e in the median, and by about 0.3 e at most, in perchlorates, where our DFT code's match a calculation with all the electrons."}, "notes": ["A Bader charge is not an oxidation state: in a salt it's usually smaller, and in an alloy it also counts how the atoms share the space.", "Our own script averages the atoms' charges, and gives any maximum of the density on a bond between two like atoms of a non-metal or metalloid to those atoms.", "The values leave out spin–orbit coupling.", "The remaining notes are on the crystal's structure and ground state.", "With spin–orbit coupling a gap in r²SCAN is usually too narrow, so it needn't be nearer the real one than the gap without.", "The magnetic orders were compared without spin–orbit coupling, which is strong on Re, and can change which is lowest.", "r²SCAN can choose the wrong magnetic order, or give one to a crystal that really has none."], "caution": "The crystal's structure or ground state is in some doubt; see the notes after the results.", "structure": {"cell": {"a": 9.791, "b": 7.388, "c": 7.9, "beta": 113.18}, "sites": [["K", "4e", 0, 0.4733, 0.25], ["Re", "4a", 0, 0, 0], ["F", "4e", 0, 0.0493, 0.25], ["F", "8f", 0.0137, 0.2609, 0.9777], ["F", "8f", 0.2138, 0.0199, 0.6074]], "relaxed_in": "r²SCAN", "starting_structure": "a calculated one from the Alexandria database"}, "values": {"mean_charges_e": {"K": 0.92, "Re": 2.56, "F": -0.7}, "mean_basin_volumes_Å3": {"K": 20.0, "Re": 11.9, "F": 16.6}}, "ground_state": {"method": "r²SCAN", "program": "our DFT code", "energy_above_hull_meV_per_atom": 45, "magnetic_order": "antiferromagnetic"}, "notes_on_the_results": {"notes": ["The basins leave out 12% of the cell, where the density is under 0.001 electrons per bohr³.", "The remaining notes are on the crystal's structure and ground state.", "Without a U, the gap in r²SCAN of a compound with moments on an open d shell can be several times too narrow."]}, "run_times": {"this_property": ["Our DFT code, r²SCAN single point with Bader charges (14 atoms, 144 k-points, spin-polarised): 23 s on 16 vCPUs (Intel Xeon)."]}}